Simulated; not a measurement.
{"property": "XPS core-level shifts at a defect", "host": "wurtzite GaN", "formula": "GaN", "space_group": "P6_3mc", "defect": "P on a site of N next to an interstitial Ga", "symbol": "P_N–Ga_i(+1)", "charge": 1, "series": ["Core-level shifts of P in wurtzite GaN", "Core-level shifts of the host's atoms around a guest on a site of N next to an interstitial Ga in wurtzite GaN"], "method": "Every value is calculated by DFT, and not measured, in the plane-wave PAW program VASP 6.6.1. The cell has 156 sites, on a lattice from r²SCAN in our DFT code, with one mean-value k-point, a cutoff of 410 eV, a finer grid for the density than usual and the PAW files Ga_d_GW, N and P_GW. The start is the lowest state of this charge in an earlier search of many sites, shapes and spins, in r²SCAN and HSE06. Its relaxation is in the meta-GGA r²SCAN, as a closed shell. That state's bonds, charges and core levels are used to choose at most three atoms, within 5.5 Å of the defect. On that structure, r²SCAN, the screened hybrid HSE06 and the GGA PBEsol give each one's binding energy as the difference of two total energies (ΔSCF), without and with a whole core hole. Its electron leaves the cell, the valence electrons relax, and the atoms and the other core electrons are held. The hole has no spin, and there is no spin–orbit coupling. Such an energy holds a constant of the PAW file, so only its shift is given, from a reference in the same supercell. Our own code aligns each cell with the perfect one by its far atoms' core levels, and takes out the potential of a charged defect's images, as Kumagai and Oba's point charges (Phys. Rev. B 89, 195205) in the crystal's calculated static permittivity. Bader charges are from critic2, with the smooth valence density summed in the whole density's basins, so they can differ from all-electron ones. The warm-ups start from neutral atoms' density, which in a charged cell draws a harmless warning from VASP's mixer (BRMIX).", "definitions": "A positive shift is to a higher binding energy. It's that between two peaks of one sample, with one Fermi level, in the limit of few defects. A defect that moves the Fermi level also moves all the peaks together, which isn't counted. A charged defect's own potential is counted, with no screening by free carriers or by a nearby defect of the other sign. The initial-state part is from the Kohn–Sham core level in the ground state, and the screening part is the rest, which is negative where the electrons screen the hole better than at the reference. The final state is the one that an SCF with a closed shell reached, and there are no satellites, widths or intensities. Few atoms lie beside a dilute defect, so a shift doesn't show that its peak could be seen. A small v is a vacancy.", "lab_check": "This method missed its lab check, whose mark was a mean miss of 25%. On 36 shifts of a host's atom with one or two known bonds changed, r²SCAN's mean miss was 0.63 eV, or 56% of the measured shifts' mean size (59% in HSE06 and 52% in PBEsol). Of the 34 that were measured at 0.3 eV or more, it gave 33 the right sign and 1 almost no shift, but it gave the smaller shift of Si–H in silicon the wrong sign. All are lines of O, C, Si, Ge or As, so no metal's line was checked, and none was measured at a lone defect in a bulk crystal. They are of the same bond at a surface, at an interface or in a film, where its strain, screening and charge differ. Our shift was too large in 13 of the 14 where our defect was charged (mostly O–H), and too small in 15 of the 22 where it was neutral. On 6 shifts between two forms of a guest, mostly in heavily doped or implanted samples, r²SCAN's mean miss was 2.55 eV (89%), with every sign right. Most of that miss is from two shifts in SiO₂ between forms of opposite charge, which it made about 2.5 times too large.", "known_error": "In our tests in r²SCAN, a cell about twice as large moved 35 shifts at 16 charged defects by a mean 0.02 eV (1.5% of their mean size) and at most 0.08, and 12 shifts at 6 neutral ones by a mean 0.04 eV (6%) and at most 0.15, at a deep defect in silicon. A cutoff of 600 eV with harder PAW files for the light elements moved 20 shifts by a mean 0.01 eV (0.7%). Like atoms' core levels in the perfect cells differ by up to 0.04 eV, and mostly by under 0.01, so a shift of under 0.1 eV means little. Searching 61 defects again, with three times the random moves, found a lower state at 7 of their 183 stable charges (4%).", "notes": ["In our tests on a few gas molecules, the frozen core of this PAW file for P made P 2p shifts about 8% larger than all-electron ΔSCF's in PySCF."], "lines": [{"line": "P 2p", "atom": "P2", "which": "the defect's own P", "neighbours_in_r²SCAN": "5 Ga at 2.24 to 2.32 Å", "Bader_charge_in_r²SCAN_e": -1.11, "against": "the line of P_Ga(+2) in the same crystal", "shift_eV": {"r²SCAN": -5.2, "HSE06": -5.31, "PBEsol": -4.83}, "agreement_between_methods": "The three methods agree on the sign. They span 0.48 eV, or 9% of their mean size.", "parts_in_r²SCAN_eV": {"initial_state": -4.62, "screening": -0.58}, "alignment_and_images_included_in_r²SCAN_eV": -0.18, "reference_sites_in_r²SCAN": [{"neighbours": "4 N at 1.69 to 1.70 Å", "Bader_charge_e": 3.33}]}, {"line": "Ga 2p", "atom": "Ga1", "which": "part of the defect itself, on no site of Ga's own or sharing one", "neighbours_in_r²SCAN": "2 N at 1.90 to 2.18 Å, 4 Ga at 2.24 to 2.62 Å and 1 P at 2.32 Å", "Bader_charge_in_r²SCAN_e": 0.7, "against": "the line of Ga in the perfect crystal", "shift_eV": {"r²SCAN": 0.43, "HSE06": 0.46, "PBEsol": 0.41}, "agreement_between_methods": "The three methods agree on the sign. They span 0.05 eV, or 12% of their mean size.", "parts_in_r²SCAN_eV": {"initial_state": 1.07, "screening": -0.64}, "alignment_and_images_included_in_r²SCAN_eV": 0.49, "reference_sites_in_r²SCAN": [{"neighbours": "4 N at 1.95 Å", "Bader_charge_e": 1.61}]}, {"line": "N 1s", "atom": "N4", "which": "of the N at and around the defect, the one with the largest initial-state shift, which is on or near a site of its own, 2.2 Å from the nearest part of the defect", "neighbours_in_r²SCAN": "5 Ga at 1.99 to 2.18 Å", "Bader_charge_in_r²SCAN_e": -1.62, "against": "the line of N in the perfect crystal", "shift_eV": {"r²SCAN": 0.7, "HSE06": 0.76, "PBEsol": 0.66}, "agreement_between_methods": "The three methods agree on the sign. They span 0.10 eV, or 14% of their mean size.", "parts_in_r²SCAN_eV": {"initial_state": 1.02, "screening": -0.32}, "alignment_and_images_included_in_r²SCAN_eV": 0.48, "reference_sites_in_r²SCAN": [{"neighbours": "4 Ga at 1.95 Å", "Bader_charge_e": -1.61}]}], "structure_in_r²SCAN": {"shape": "One Ga lies between the sites, with 2 N at 1.90 to 2.18 Å, 4 Ga at 2.24 to 2.62 Å and 1 P at 2.32 Å. One P lies on a 4-fold site of N, with 5 Ga at 2.24 to 2.32 Å. Those two atoms are 2.32 Å apart. Of the host's other atoms, these have drawn apart: Ga–N from 1.95 to 3.27 Å.", "largest_force_eV_per_Å": 0.02, "triplet_above_the_closed_shell_at_this_structure_and_k_point_eV": 1.88, "nearest_and_most_shifted_atoms": {"columns": "atom, x, y and z (Å from the defect's middle), Bader charge (e), and initial-state shift (eV; Ga 2p, N 1s and P 2p) from its own site in the perfect crystal, or for one of the defect's own atoms from its reference", "rows": ["Ga1 -1.058 -0.371 -0.293 +0.70 +1.07", "P2 1.058 0.371 0.293 -1.11 -4.62", "N3 -2.184 0.262 1.096 -1.64 -0.10", "N4 -0.652 -2.427 0.317 -1.62 +1.02", "Ga5 2.891 1.374 1.089 +1.47 +0.71", "Ga6 -2.101 0.258 -2.178 +1.33 +0.62", "Ga7 1.061 -1.749 1.076 +1.44 +0.79", "Ga8 1.060 0.341 -1.988 +1.48 +0.60", "Ga9 -0.673 1.499 1.315 +1.44 +0.87", "Ga10 -2.328 -1.721 1.276 +1.57 +0.93", "Ga11 -0.590 -2.482 -1.765 +1.59 +0.65", "N12 -2.202 -1.683 -2.520 -1.60 +0.04", "N13 -0.500 1.330 -2.552 -1.60 +0.09", "N14 1.024 -1.565 -2.364 -1.60 +0.43", "N15 2.678 3.124 0.326 -1.60 +0.39", "N16 -0.592 3.126 0.327 -1.59 +0.53"]}, "references": {"P_Ga(+2)": "One P lies on a 4-fold site of Ga, with 4 N at 1.69 to 1.70 Å."}, "primitive_cell_Å": ["3.1839 0.0000 0.0000", "-1.5920 2.7574 0.0000", "0.0000 0.0000 5.1846"], "supercell_matrix": [[3, -1, 1], [-2, -3, 2], [1, -2, -2]], "nearest_image_Å": 12.6}, "run_times": ["r²SCAN relaxation in VASP, with core levels and a triplet's single point, 2 runs (156 to 157 atoms): 817 to 953 s each on 16 vCPUs (AMD EPYC).", "r²SCAN relaxation of the perfect cell in VASP, with core levels (156 atoms): 701 s on 16 vCPUs (AMD EPYC).", "r²SCAN single point in VASP, and its Bader charges in critic2, 3 runs (156 to 157 atoms): 562 to 612 s each on 16 vCPUs (AMD EPYC).", "r²SCAN single points without a core hole and with each, in VASP, from a semilocal warm-up, 4 runs (156 to 157 atoms): 570 to 1,656 s each on 16 vCPUs (AMD EPYC).", "HSE06 single point without a core hole, in VASP, from a semilocal warm-up, 3 runs (156 to 157 atoms): 2,186 to 3,015 s each on 16 vCPUs (AMD EPYC, Intel Xeon).", "HSE06 single point with a core hole, in VASP, from a semilocal warm-up, 6 runs (156 to 157 atoms): 1,786 to 3,743 s each on 16 vCPUs (AMD EPYC, Intel Xeon).", "PBEsol single points without a core hole and with each, in VASP, from a semilocal warm-up, 4 runs (156 to 157 atoms): 486 to 1,408 s each on 16 vCPUs (AMD EPYC).", "PBEsol single point without a core hole, in VASP, from a semilocal warm-up (156 atoms): 181 s on 16 vCPUs (Intel Xeon)."]}